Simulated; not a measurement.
{"title": "The residual resistivity of HfN (rock salt) with O on sites of N, 12.0 for each 100 of all its sites, which is 24% of its N sites", "composition, at.%": {"Hf": 50.0, "N": 38.0, "O": 12.0}, "the perfect crystal": "HfN (rock salt), Fm-3m (225)", "series": ["The residual resistivity of HfN (rock salt) with O on sites of N", "The residual resistivity of HfN (rock salt) with defects, about 12 for each 100 of all the crystal's sites", "The residual resistivity of nitrides with O on sites of N, about 12 for each 100 of all the crystal's sites"], "method": "The Kubo–Greenwood formula, summed by our own script on the levels and velocities of plane-wave PAW DFT in VASP 6.6.1, in r²SCAN, PBEsol and LDA, all on structures that PBEsol relaxed at 520 eV on 2×2×2 k-points. Each method has one self-consistent run on each cell, on 8 other inequivalent k-points, at 400 eV, with a Gaussian smearing of 0.1 eV and the PBE PAW datasets N, O and Hf_pv. The runs have no spin, and no moments were tried. A periodic cell conducts perfectly by itself, so each one's conductivity, as a mean over directions, was summed with an added scattering rate η of 0.1 to 0.5 eV (a Lorentzian's half width), and fitted to 1/(ρ + aη) + cη. The result is the cells' mean ρ, and the extrapolation is our own. The atoms are at rest, so it leaves out phonons, as well as grain boundaries, surfaces, spin–orbit coupling and localisation beyond the cell.", "structures found by": "Three supercells of different shapes each had 104 Hf and 104 N sites. In each, 25 random N atoms were replaced by O. Each cell was shaken and relaxed on the learned potential PET-MAD, and PBEsol then relaxed its atoms and its cell. The disorder is frozen in, and wasn't annealed. We didn't calculate whether the crystal would hold so much, or would hold it in this form, so a real film may instead have other defects, clusters or a second phase.", "our tests": "We compared about 680 of our results with about 3 defects for each 100 sites, in PBEsol, with the dilute limit by another method and program, which they needn't match exactly. In hosts with ample carriers, about 530 defects with no spin gave a median of 0.99 times that limit, with four fifths between 0.78 and 1.22 times, and all between 0.3 and 2.5. Another 70 weak scatterers, whose limit is under 5 µΩ·cm, gave 0.8 to 2.3 times, and 34 that were run with spin 0.2 to 1.9. In semimetals and other hosts with few carriers, 46 gave 0.1 to 3.3 times. That leaves out the cases that we call unresolved and ten whose guests lay in another place, and no larger amount was compared. The functionals share these errors, so their spread is no bound on them.", "lab check": "This method narrowly passed its lab check on crystals. r²SCAN (or PBEsol, for three with moments) was off by a factor of 1.32 on average, where our limit for passing is 1.35, against the measured residual resistivities of 21 crystals with 2 to 26% of vacancies or solutes. It gave 0.6 to 1.3 times the measured value, but 3.5 times for one nitride whose perfect crystal is unstable. It put in the right order all ten pairs that differ only in amount, and whose measured values differ by over 20%. None had interstitials or exchanged atoms, and none was of NiAl, TiN, Ru, Mo, Rh or Ir.", "results": {"r²SCAN": {"the residual resistivity, in µΩ·cm": 25.5, "the same from each cell alone, µΩ·cm": [26.5, 26.5, 23.5], "the same from η of 0.2 to 0.6 eV, µΩ·cm": 28.5, "the same for the perfect crystal, which should give zero, µΩ·cm": 0.1, "states at the Fermi level, per eV and atom": 0.29, "the perfect crystal's states there": 0.28}, "PBEsol": {"the residual resistivity, in µΩ·cm": 23.1, "the same from each cell alone, µΩ·cm": [23.7, 23.8, 21.8], "the same from η of 0.2 to 0.6 eV, µΩ·cm": 25.9, "the same for the perfect crystal, which should give zero, µΩ·cm": 0.1, "states at the Fermi level, per eV and atom": 0.3, "the perfect crystal's states there": 0.29}, "LDA": {"the residual resistivity, in µΩ·cm": 22.8, "the same from each cell alone, µΩ·cm": [23.1, 23.8, 21.5], "the same from η of 0.2 to 0.6 eV, µΩ·cm": 25.6, "the same for the perfect crystal, which should give zero, µΩ·cm": 0.1, "states at the Fermi level, per eV and atom": 0.3, "the perfect crystal's states there": 0.29}}, "the methods' range, as % of their mean": 11, "the resistivity over the number of defects for each 100 of all the sites, µΩ·cm": {"r²SCAN": 2.1, "PBEsol": 1.9, "LDA": 1.9}, "each element's rough share of the states at the Fermi level within the atoms' spheres, in r²SCAN, %": {"Hf": 84, "N": 12, "O": 4}, "the relaxed cells, in PBEsol": {"density, g/cm³": 14.1, "the perfect crystal's density, g/cm³": 14.1, "swelling over the perfect crystal with as many sites, % by volume (unsure by 0.5 points or more)": 0.2, "the largest principal strain of any cell against the perfect crystal, at equal volumes, % (unsure by up to 2 points)": 0.2, "rms move of the atoms from their sites, Å": 0.06, "shortest and typical distance from an atom of the first element to the nearest of the second, Å": {"O–O": [2.96, 3.07], "O–N": [2.98, 3.11], "O–Hf": [2.2, 2.26], "N–N": [3.11, 3.15], "N–Hf": [2.14, 2.19], "Hf–Hf": [2.96, 3.07]}}, "the first cell": {"vectors, Å": [[6.739, -8.991, 6.734], [-11.226, -6.748, -0.012], [4.484, -6.758, -11.235]], "atoms, Å": [["N", -2.23, -18.02, -4.5], ["N", -2.24, -9.03, -9.01], ["N", 6.73, -15.78, -2.27], ["N", 2.25, -11.22, -6.74], ["N", 4.48, -9.01, -6.74], ["N", -4.48, -13.52, -6.75], ["N", 2.23, -13.53, -4.48], ["N", 4.5, -11.26, -4.5], ["N", -4.5, -15.73, -4.51], ["N", 2.22, -15.75, -2.26], ["N", 4.51, -13.48, -2.25], ["N", -4.49, -9.0, -6.73], ["N", 4.49, -15.79, 0.0], ["N", 6.72, -13.42, -0.02], ["N", -2.24, -11.21, -6.77], ["N", -0.01, -9.01, -6.76], ["N", 2.27, -6.8, -6.71], ["N", -6.77, -11.23, -6.78], ["N", -2.23, -13.54, -4.5], ["N", -0.01, -11.21, -4.5], ["N", -4.52, -11.24, -4.49], ["N", 2.22, -11.24, -2.28], ["N", 4.51, -9.0, -2.25], ["N", -4.51, -13.51, -2.29], ["N", -0.01, -15.72, 0.0], ["N", 2.27, -13.48, 0.03], ["N", -4.5, -15.68, 0.0], ["N", -4.48, -6.78, -4.49], ["N", -2.25, -15.74, 2.21], ["N", -0.01, -6.82, -4.5], ["N", 2.25, -4.49, -4.5], ["N", -6.75, -9.01, -4.49], ["N", -2.22, -11.19, -2.27], ["N", 2.26, -6.78, -2.27], ["N", -2.22, -13.53, -0.03], ["N", 0.0, -11.24, 0.01], ["N", 2.25, -9.0, 0.03], ["N", 4.48, -6.74, 0.0], ["N", -4.49, -11.28, -0.01], ["N", 0.02, -13.5, 2.24], ["N", 4.48, -8.95, 2.23], ["N", -4.48, -13.49, 2.24], ["N", -6.74, -6.75, -2.26], ["N", 2.23, -13.46, 4.45], ["N", 4.52, -11.29, 4.49], ["N", -4.5, -15.69, 4.48], ["N", -4.51, -8.99, -2.26], ["N", -2.22, -6.79, -2.26], ["N", -8.99, -9.02, -2.27], ["N", -2.27, -8.97, 0.02], ["N", -0.01, -6.76, 0.0], ["N", 2.24, -4.52, -0.02], ["N", -6.74, -8.96, 0.0], ["N", -2.24, -11.25, 2.24], ["N", 0.0, -9.0, 2.24], ["N", 2.22, -6.74, 2.24], ["N", -6.73, -11.28, 2.25], ["N", -2.23, -13.51, 4.47], ["N", 0.01, -11.25, 4.48], ["N", 2.24, -8.99, 4.48], ["N", 4.49, -6.74, 4.49], ["N", -0.01, -18.02, -6.78], ["N", -6.73, -4.51, 0.0], ["N", -0.01, -20.23, -4.49], ["N", -2.26, -4.48, 0.01], ["N", 0.02, -2.25, -0.01], ["N", -2.25, -6.76, 2.23], ["N", -0.01, -4.49, 2.25], ["N", -4.5, -15.75, -9.02], ["N", 2.25, -15.74, -6.76], ["N", 4.48, -13.51, -6.75], ["N", 6.72, -11.28, -6.75], ["N", 2.21, -17.98, -4.49], ["N", 4.5, -15.77, -4.51], ["N", 6.74, -13.48, -4.47], ["N", 2.24, -9.01, -9.03], ["N", 4.48, -6.75, -9.01], ["N", -4.5, -11.26, -9.0], ["N", -0.03, -13.54, -6.74], ["O", 8.99, -13.38, -2.23], ["O", -0.02, -18.07, -2.29], ["O", 0.0, -15.68, -4.46], ["O", 6.71, -11.36, -2.28], ["O", -2.21, -15.58, -2.32], ["O", -2.22, -18.11, -0.02], ["O", 2.27, -8.99, -4.48], ["O", 4.47, -6.76, -4.49], ["O", -0.02, -13.58, -2.31], ["O", 4.51, -11.31, 0.07], ["O", 4.52, -13.38, 2.23], ["O", 6.72, -11.33, 2.22], ["O", -2.22, -8.96, -4.47], ["O", 0.0, -9.0, -2.3], ["O", -6.72, -11.3, -2.29], ["O", 2.28, -11.27, 2.23], ["O", -0.02, -4.44, -2.3], ["O", 6.72, -18.04, -4.47], ["O", 8.97, -15.72, -4.49], ["O", -4.51, -6.82, 0.06], ["O", -9.0, -6.74, -0.02], ["O", -4.55, -8.88, 2.26], ["O", -2.24, -15.68, -6.82], ["O", -2.22, -13.6, -8.97], ["O", -0.04, -11.17, -9.01], ["Hf", 6.73, -13.52, -6.73], ["Hf", 2.25, -20.17, -4.52], ["Hf", 4.42, -18.03, -4.52], ["Hf", 6.68, -15.69, -4.52], ["Hf", 8.98, -13.43, -4.55], ["Hf", 0.06, -13.41, -8.9], ["Hf", 2.27, -11.27, -9.0], ["Hf", 4.5, -8.98, -9.0], ["Hf", -2.25, -18.02, -6.75], ["Hf", 0.06, -15.78, -6.73], ["Hf", 2.22, -13.48, -6.76], ["Hf", 4.48, -11.26, -6.75], ["Hf", -0.02, -18.02, -4.59], ["Hf", 2.31, -15.75, -4.51], ["Hf", 4.49, -13.49, -4.5], ["Hf", 6.76, -11.24, -4.56], ["Hf", 0.08, -20.32, -2.26], ["Hf", 2.28, -17.99, -2.25], ["Hf", 4.48, -15.75, -2.25], ["Hf", 6.69, -13.61, -2.24], ["Hf", -4.54, -13.51, -8.94], ["Hf", -2.33, -11.24, -9.01], ["Hf", 0.0, -8.92, -8.92], ["Hf", 2.25, -6.8, -8.93], ["Hf", -4.55, -15.76, -6.76], ["Hf", -2.25, -13.39, -6.7], ["Hf", 0.01, -11.28, -6.7], ["Hf", 2.25, -9.0, -6.82], ["Hf", 4.5, -6.75, -6.81], ["Hf", -2.32, -15.79, -4.53], ["Hf", -0.01, -13.4, -4.59], ["Hf", 2.24, -11.32, -4.49], ["Hf", 4.57, -9.07, -4.49], ["Hf", -2.27, -17.86, -2.29], ["Hf", 0.02, -15.84, -2.17], ["Hf", 2.3, -13.5, -2.22], ["Hf", 4.42, -11.22, -2.29], ["Hf", 0.05, -17.97, 0.01], ["Hf", 2.24, -15.73, -0.01], ["Hf", 4.49, -13.6, -0.05], ["Hf", 6.78, -11.17, -0.04], ["Hf", -4.5, -11.26, -6.74], ["Hf", -2.27, -9.01, -6.81], ["Hf", 0.0, -6.74, -6.74], ["Hf", 2.22, -4.61, -6.68], ["Hf", -4.43, -13.48, -4.53], ["Hf", -2.26, -11.31, -4.51], ["Hf", 0.02, -9.01, -4.59], ["Hf", 2.17, -6.69, -4.48], ["Hf", -4.51, -15.74, -2.24], ["Hf", -2.31, -13.38, -2.27], ["Hf", 0.0, -11.27, -2.25], ["Hf", 2.32, -9.0, -2.17], ["Hf", 4.48, -6.83, -2.18], ["Hf", -2.27, -15.75, 0.02], ["Hf", 0.02, -13.48, 0.03], ["Hf", 2.19, -11.25, -0.09], ["Hf", 4.51, -8.97, 0.0], ["Hf", -2.2, -17.99, 2.28], ["Hf", 0.0, -15.75, 2.22], ["Hf", 2.22, -13.58, 2.24], ["Hf", 4.52, -11.12, 2.34], ["Hf", -6.75, -11.2, -4.6], ["Hf", -4.56, -9.01, -4.49], ["Hf", -2.22, -6.69, -4.48], ["Hf", 0.05, -4.62, -4.57], ["Hf", -4.42, -11.25, -2.26], ["Hf", -2.32, -9.0, -2.16], ["Hf", 0.01, -6.72, -2.25], ["Hf", 2.24, -4.53, -2.27], ["Hf", -4.48, -13.49, -0.03], ["Hf", -2.23, -11.25, -0.02], ["Hf", 0.0, -9.01, 0.04], ["Hf", 2.22, -6.75, -0.04], ["Hf", -4.5, -15.71, 2.22], ["Hf", -2.23, -13.49, 2.23], ["Hf", -0.06, -11.25, 2.24], ["Hf", 2.25, -8.94, 2.24], ["Hf", 4.48, -6.75, 2.25], ["Hf", -2.26, -15.76, 4.41], ["Hf", 0.01, -13.5, 4.5], ["Hf", 2.27, -11.22, 4.5], ["Hf", 4.49, -9.01, 4.44], ["Hf", -6.75, -8.95, -2.22], ["Hf", -4.47, -6.72, -2.28], ["Hf", -2.32, -4.54, -2.19], ["Hf", 0.0, -2.14, -2.19], ["Hf", -6.74, -11.22, 0.04], ["Hf", -4.51, -9.09, -0.07], ["Hf", -2.19, -6.71, -0.02], ["Hf", -0.01, -4.51, 0.04], ["Hf", -4.48, -11.27, 2.24], ["Hf", -2.2, -9.0, 2.23], ["Hf", -0.02, -6.75, 2.25], ["Hf", 2.25, -4.5, 2.24], ["Hf", -4.48, -13.49, 4.5], ["Hf", -2.25, -11.24, 4.49], ["Hf", 0.0, -9.0, 4.48], ["Hf", -8.97, -9.08, -0.04], ["Hf", -6.75, -6.73, -0.06], ["Hf", -4.5, -4.55, -0.08], ["Hf", -2.18, -2.3, -0.03], ["Hf", 11.21, -15.74, -4.5], ["Hf", -6.82, -9.1, 2.15]]}, "run_times": ["relaxations with the learned potential PET-MAD, and not DFT, 4 runs (208 atoms): 17 to 59 s each on 4 vCPUs (AMD EPYC, Intel Xeon).", "PBEsol relaxation, in VASP, 4 runs (208 atoms): 1,002 to 4,380 s each on 32 vCPUs (AMD EPYC, Intel Xeon).", "r²SCAN single point with optical matrix elements, in VASP, 6 runs (208 atoms): 1,180 to 3,191 s each on 32 vCPUs (AMD EPYC, Intel Xeon).", "PBEsol single point with optical matrix elements, in VASP, 6 runs (208 atoms): 1,103 to 2,599 s each on 32 vCPUs (AMD EPYC, Intel Xeon).", "LDA single point with optical matrix elements, in VASP, 6 runs (208 atoms): 1,070 to 2,612 s each on 32 vCPUs (AMD EPYC, Intel Xeon)."]}